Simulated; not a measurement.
{"formula": "In3Sb2", "space_group": "P-3m1", "property": "Bader charges", "method": {"name": "r²SCAN+rVV10, with Bader's analysis of the density", "program": "our DFT code", "known_error": "In our tests on over 100 crystals, our DFT code's and VASP's mean charges of an element differed by 0.01 e in the median, and by about 0.3 e at most, in perchlorates, where our DFT code's match a calculation with all the electrons."}, "notes": ["A Bader charge is not an oxidation state: in a salt it's usually smaller, and in an alloy it also counts how the atoms share the space.", "Our own script averages the atoms' charges, and gives any maximum of the density on a bond between two like atoms of a non-metal or metalloid to those atoms.", "Electrons between the atoms, as in an electride, count as an atom's unless the density has a maximum there.", "The values leave out spin–orbit coupling."], "values": {"mean_charges_e": {"In": 0.39, "Sb": -0.58}, "mean_basin_volumes_Å3": {"In": 27.1, "Sb": 35.2}}, "structure": {"cell": {"a": 4.905, "c": 7.28}, "sites": [["In", "1a", 0, 0, 0], ["In", "2d", "1/3", "2/3", 0.3551], ["Sb", "2d", "1/3", "2/3", 0.772]], "relaxed_in": "r²SCAN+rVV10", "starting_structure": "a calculated one from the Alexandria database"}, "ground_state": {"method": "r²SCAN+rVV10", "program": "our DFT code", "energy_above_hull_meV_per_atom": 131, "magnetic_order": "none"}, "run_times": {"this_property": ["Our DFT code, r²SCAN+rVV10 single point with Bader charges (5 atoms, 700 k-points): 15 s on 4 vCPUs (AMD EPYC)."]}}